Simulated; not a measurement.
{"formula": "Mg5Rh2", "space_group": "P6_3/mmc", "property": "surface energy and work function", "of": {"face": "(1 0 -1 0)", "terminations": ["2 Mg, with Mg at 0.60 Å beneath it as cut", "Mg, with 2 Rh at 0.30 Å beneath it as cut"]}, "method": {"name": "r²SCAN on a slab", "program": "dft", "known_error": "In our r²SCAN tests, work functions were 0.2 eV too low on average and up to 0.7 (37 faces of 16 crystals), and five elements' mean surface energies within 21% of measurement; compounds' are untested."}, "notes": ["The surface stress is rough: in our test on one face of a metal, it went from 0.8 to 1.9 N/m with the mesh and the thickness.", "The cut breaks 26.4 Mg–Mg (2.88 to 3.10 Å), 23.4 Mg–Rh (2.69 to 3.07 Å) and 5.9 Rh–Rh (3.13 Å) bonds per nm², for the two new faces together.", "The slab's two sides differ, so its energy and stress are their means, and any pair of numbers is in the order of the terminations.", "The slab is bare and stoichiometric. A learned potential (PET-OMat) chose its cut and starting positions, from which r²SCAN relaxed it, with its middle held. A reconstruction may have been missed, and no other thickness was tried."], "values": {"mean_surface_energy_J_per_m2": 1.12, "work_function_eV": [3.38, 3.9], "mean_tensile_surface_stress_averaged_over_directions_N_per_m": 1.4, "outer_atoms_move_out_from_slab_middle_A": [{"Mg": 0.08}, {"Mg": -0.24}]}, "structure": {"cell": {"a": 8.567, "c": 7.968}, "sites": [["Mg", "2a", 0, 0, 0], ["Mg", "6h", 0.5405, 0.081, 0.25], ["Mg", "12k", 0.1911, 0.3822, 0.0643], ["Rh", "2c", "1/3", "2/3", 0.25], ["Rh", "6h", 0.8782, 0.7564, 0.25]], "relaxed_in": "r²SCAN", "starting_structure": "a measured one from the Crystallography Open Database", "slab": {"atoms": 56, "thickness_A": 14.8, "surface_cell": {"a": 7.97, "b": 8.57, "gamma": 90.0}}}, "ground_state": {"method": "r²SCAN", "program": "dft", "energy_above_hull_meV_per_atom": 10, "magnetic_order": "none"}, "notes_on_the_results": {"notes": ["Another cut of this face gives 1.11 J/m²."]}, "run_times": {"this_property": ["The learned potential PET-OMat, first guess at the structure, which DFT may not use (28 atoms): 10 s on 4 vCPUs (AMD EPYC).", "The learned potential PET-OMat, screening and relaxations of candidate slabs, 4 runs: from 2.6 min (at most 112 atoms, 1 face) to 6.1 min (at most 112 atoms, 10 faces) on 16 vCPUs (AMD EPYC), summing to 15 min.", "r²SCAN relaxation in a fixed cell, 6 runs (cell with vacuum): from 47 s (56 atoms, 25 k-points, 5 steps) to 2.9 min (112 atoms, 12 k-points, 4 steps) on 16 vCPUs (AMD EPYC), summing to 10 min.", "r²SCAN single point, 12 runs: from 22 s (28 atoms, 441 k-points) to 3.5 min (56 atoms, 240 k-points) on 16 vCPUs (AMD EPYC), summing to 23 min.", "Together these used 13 vCPU-hours.", "These runs were for 6 cuts of its faces together."]}}